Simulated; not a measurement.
{"formula": "Cs2RbUCl6", "space_group": "Pmmn", "property": "effective masses", "method": {"name": "r²SCAN+U without spin–orbit coupling or phonons, as the bare bands' conductivity masses, averaged over each edge's carriers at 300 K", "program": "The DFT code and BoltzTraP2 26.3.1"}, "notes": ["A carrier's mass is the harmonic mean over directions.", "The distance to the next band is the least at one k-point, among the states within 0.1 eV of the edge.", "A density-of-states mass is that of one band with both spins which would hold as many carriers.", "Spin–orbit coupling splits a degenerate valence top, and can make the holes' density-of-states mass lighter.", "The moments are held in their order, which a real crystal may have lost at 300 K. Another order, even of nearly the same energy, can halve or double a heavy mass.", "Values are capped at 50 mₑ. A heavier mass is only rough, and the interpolation's noise can make it far too light.", "These masses can depend strongly on the U, and with the same U two codes differed by a quarter in one of our tests. Real carriers in such a crystal may hop as small polarons, which are left out.", "In reality an actinide's 5f bands are much changed by spin–orbit coupling and by correlation, which are left out, so the figures for any edge that is made of them are only a rough guide.", "Coordinates of k are in the reciprocal axes of the conventional cell.", "The remaining notes are on the crystal's structure and ground state.", "The ground state's moments on uranium are the spins alone, without the orbital moments that spin–orbit coupling brings. The real moments on uranium, and their order, may be quite different, or they may vanish.", "In our tests on UO₂, CeO₂ and CeF₃, the gap in r²SCAN+U was about 1 to 3 eV too narrow (against the measured gaps in Chen and Kaltsoyannis, J. Phys. Chem. C 126, 11426, 2022; Lukens et al., Chemical Science, 2023; and Itoh et al., Journal of Luminescence, 2009).", "With spin–orbit coupling a gap in r²SCAN+U is usually too narrow, so it needn't be nearer the real one than the gap without.", "r²SCAN+U can choose the wrong magnetic order, or give one to a crystal that really has none."], "caution": "Some of these results are doubtful; see the notes after them.", "values": {"electron_mass_mₑ": 0.53, "electron_masses_by_direction_mₑ": {"along c": 0.52, "along a": 0.53, "along b": 0.55}, "electron_density_of_states_mass_mₑ": 0.37, "effective_density_of_conduction_states_at_300_K_per_cm3": 5.6e+18, "conduction_bottom_at": "Γ", "distance_to_the_next_conduction_band_of_its_spin_eV": 0.25, "distance_to_the_conduction_bottom_of_the_other_spin_eV": 0.04, "hole_mass_mₑ": "over 50", "hole_masses_by_direction_mₑ": {"along a": "over 50", "along b": "over 50", "along c": "over 50"}, "hole_density_of_states_mass_mₑ": 26, "effective_density_of_valence_states_at_300_K_per_cm3": 3.3e+21, "valence_top_at": "zone-boundary point k = (0, 0.5, 0.5)", "distance_to_the_next_valence_band_of_its_spin_eV": 0.0, "distance_to_the_valence_top_of_the_other_spin_eV": "over 3"}, "structure": {"origin_choice": 2, "cell": {"a": 7.889, "b": 11.644, "c": 8.949}, "sites": [["Cs", "4e", 0.25, 0.0368, 0.1834], ["Rb", "2a", 0.25, 0.25, 0.6987], ["U", "2b", 0.25, 0.75, 0.7931], ["Cl", "4e", 0.25, 0.513, 0.7989], ["Cl", "4f", 0.0146, 0.25, 0.4062], ["Cl", "4f", 0.5099, 0.25, 0.9797]], "relaxed_in": "r²SCAN+U (U = 1 eV on uranium)", "starting_structure": "a calculated one from the Alexandria database"}, "ground_state": {"method": "r²SCAN+U", "program": "dft", "energy_above_hull_meV_per_atom": 29, "magnetic_order": "ferromagnetic", "kind_of_order_is_decided_in_this_method": false}, "notes_on_the_results": {"notes": ["The valence band comes within 0.02 eV of its top at Γ too.", "Holes, whose edge lies at the zone-boundary point k = (0, 0.5, 0.5): 230 mₑ along a, 370 along b and 2000 along c, with a harmonic mean of 400. Their band comes within 0.02 eV of that edge at Γ, where the gap counts as direct. Their density-of-states mass, that of one band with both spins which would hold as many carriers as all their valleys do, is 25.7 mₑ. Two bands of one spin meet at the edge, to within 5 meV. The other spin's edge lies about 3.43 eV lower.", "The remaining notes are on the crystal's structure and ground state.", "The magnetic order is undecided, since the lowest states are too close to rank with confidence. The spins lie 7.9 Å or more apart and hardly couple, so they would be paramagnetic at all but the lowest temperatures."], "on_the_method": {"known_error": "We have no test on magnets or on bands as narrow as its holes', whose masses depend strongly on the functional and the U, and whose real carriers often hop as small polarons."}}, "run_times": {"this_property": ["r²SCAN+U single point with band energies, 5 runs (20 atoms, 72 k-points, spin-polarised): from 91 s (bands at 20 k-points) to 9.5 min (bands at 320 k-points) on 16 vCPUs (Intel Xeon), summing to 26 min.", "BoltzTraP2, band interpolation and Boltzmann transport (20 atoms, 15 bands, 164 irreducible k-points): 3 s on 4 vCPUs (AMD EPYC).", "Together these used 6.9 vCPU-hours."]}}